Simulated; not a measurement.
{"formula": "Y2HfCo2", "space_group": "Immm", "property": "magnetic ordering temperature, exchange couplings and magnons", "method": {"name": "r²SCAN linear response, with a classical Monte Carlo", "program": "The DFT code and UppASD 6.0.2"}, "notes": ["The spins are turned slightly, with all the electrons free to relax, and the energy is mapped on E = −Σ J e·e over pairs of unit vectors, so a positive J favours parallel spins.", "The response is on a k-mesh of 486 points, with 112 empty bands and a smearing of 0.1 eV.", "The model leaves out anisotropy, which can hold a collinear order against a small gain.", "The Curie–Weiss temperature is much rougher than an ordering temperature, and can have the wrong sign where couplings compete.", "A coupling's neighbours are the number of such pairs that an atom of its first site has, on average.", "The values leave out spin–orbit coupling.", "The remaining notes are on the crystal's structure and ground state.", "r²SCAN puts the magnetic metals Cr, Fe and Co too low in energy beside many of their compounds, so one that has been made can seem unstable, most of all where that element is among its competing phases.", "r²SCAN can give a metal moments that are too large, or that the real one lacks, and can choose the wrong order."], "caution": "Some of these results are doubtful; see the notes after them.", "values": {"neel_temperature_K": null, "mean_field_temperature_K": null, "curie_weiss_temperature_K": 136, "model_keeps_the_order": false, "magnon_bandwidth_meV": null, "mean_spins_within_spheres_μB": {"Co": 0.79}, "chief_couplings": [{"pair": "Co–Co", "distance_Å": 2.29, "neighbours": 1, "spins": "parallel", "J_meV": 25.7}, {"pair": "Co–Co", "distance_Å": 3.42, "neighbours": 1, "spins": "parallel", "J_meV": 11.2}, {"pair": "Co–Co", "distance_Å": 3.82, "neighbours": 2, "spins": "opposed", "J_meV": -0.37}, {"pair": "Co–Co", "distance_Å": 5.13, "neighbours": 2, "spins": "opposed", "J_meV": -3.0}, {"pair": "Co–Co", "distance_Å": 5.71, "neighbours": 2, "spins": "parallel", "J_meV": 5.3}, {"pair": "Co–Co", "distance_Å": 5.8, "neighbours": 4, "spins": "parallel", "J_meV": 0.5}, {"pair": "Co–Co", "distance_Å": 5.8, "neighbours": 4, "spins": "opposed", "J_meV": 0.08}, {"pair": "Co–Co", "distance_Å": 6.87, "neighbours": 4, "spins": "opposed", "J_meV": -0.6}, {"pair": "Co–Co", "distance_Å": 9.13, "neighbours": 1, "spins": "parallel", "J_meV": 2.7}]}, "structure": {"cell": {"a": 3.821, "b": 5.714, "c": 9.353}, "sites": [["Y", "4i", 0, 0, 0.2981], ["Hf", "2b", 0, 0.5, 0.5], ["Co", "4g", 0, 0.2993, 0]], "relaxed_in": "r²SCAN", "starting_structure": "a calculated one from the Alexandria database"}, "ground_state": {"method": "r²SCAN", "program": "dft", "energy_above_hull_meV_per_atom": 142, "magnetic_order": "antiferromagnetic"}, "notes_on_the_results": {"notes": ["In this calculation it is a metal.", "All of one atom's couplings add up to: Co +52.7 meV. In such a sum each counts as positive where it favours this order. The model fades them out between 7 and 14 Å, and each sum is of the faded ones, though the chief couplings are given whole. Pairs that the crystal's symmetry relates have different couplings in this order, which no Heisenberg model on a rigid lattice would give. The couplings are therefore averaged, and then add up to: Co +49.8 meV. In the model, parallel spins lie 7.3 meV per spin above this order, with the structure held.", "Cooled in UppASD, the model ends in a spiral or canted state, 4.6 meV per spin below this order. That gain is 15.6% of the cooled state's energy. In that state the Co–Co pairs at 7.64 Å that are parallel in this order have a mean cosine of −0.90, and the Co–Co pairs at 8.37 Å that are parallel in this order have a mean cosine of −0.90. That is for the averaged couplings. With those that were calculated, a small turn lowers this order's energy markedly, so a canted state or another order may lie lower.", "In a classical Monte Carlo (UppASD) the cooled state orders at 121 K, against 228 K in mean field. Since that state isn't the collinear order that was calculated, neither of its temperatures is given as a value. Couplings from small turns may not hold so far from the calculated order, so they suggest only that turning some spins would lower it. Moments this small change their size as they turn, which the model leaves out, so the temperatures may be wrong by a factor of two or more."]}, "run_times": {"this_property": ["r²SCAN single point (10 atoms, 72 k-points, spin-polarised, light settings): 22 s on 4 vCPUs (AMD EPYC).", "r²SCAN single point with exchange couplings (10 atoms, 486 k-points, spin-polarised): 97 min on 16 vCPUs (AMD EPYC).", "UppASD, classical Heisenberg Monte Carlo temperature scan with the model's ground state (4 spins and 430 couplings per cell, supercells of some thousands of spins): 50 s on 16 vCPUs (AMD EPYC).", "Together these used 26 vCPU-hours."]}}